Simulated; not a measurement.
{"formula": "Pt2Sn3", "space_group": "P6_3/mmc", "property": "vacancy", "of": {"defect": "Pt vacancy", "charge": 0}, "method": {"name": "r²SCAN supercell, relaxed in a fixed cell", "program": "dft", "known_error": "In 25 pure metals the vacancy's energy was 0.3 eV from the measured one on average and up to 1.1 eV off; no alloy or metallic compound was checked, and of magnetic compounds only two oxides, whose O vacancies were 0.3 and 0.9 eV too high."}, "notes": ["It is in a supercell of 70 atoms that repeats every 11.6 Å.", "In the compound the chemical potential of Pt is at most its element's, and wherever it is lower, the vacancy costs less by as much.", "The values leave out spin–orbit coupling."], "values": {"formation_energy_with_its_atom_put_in_its_element_eV": 1.84, "the_same_with_no_atom_moved_eV": 2.15, "element_as": "fcc Pt (space group Fm-3m)", "change_of_net_moment_muB": 0.0}, "structure": {"cell": {"a": 4.368, "c": 13.068}, "sites": [["Pt", "4f", "1/3", "2/3", 0.1428], ["Sn", "2b", 0, 0, 0.25], ["Sn", "4f", "1/3", "2/3", 0.5714]], "relaxed_in": "r²SCAN", "starting_structure": "a measured one from the Crystallography Open Database"}, "ground_state": {"method": "r²SCAN", "program": "dft", "energy_above_hull_meV_per_atom": 0, "magnetic_order": "none"}, "notes_on_the_results": {"notes": ["Relaxing moves the nearest atoms: 7 Sn by between 0.17 Å inwards and 0.02 Å outwards; 1 Pt by 0.16 Å inwards.", "A learned potential (PET-OMat) gave DFT its first guess, and found no other low minimum by pushing the atoms around this vacancy."]}, "run_times": {"this_property": ["The learned potential PET-OMat, relaxations of a supercell with a vacancy (69 atoms, 1 defect position): 35 s on 16 vCPUs (AMD EPYC).", "r²SCAN relaxation in a fixed cell, 2 runs (18 k-points): 5.8 min (70 atoms, 4 steps) and 6.6 min (69 atoms, 5 steps) on 16 vCPUs (AMD EPYC).", "r²SCAN single point, 4 runs (69 atoms): from 61 s (18 k-points) to 5.5 min (5×5×5 k-mesh) on 16 vCPUs (AMD EPYC), summing to 15 min.", "r²SCAN single point, 2 runs (10 atoms): 6 s (126 k-points) and 18 s (875 k-points) on 4 vCPUs (AMD EPYC).", "Together these used 7.5 vCPU-hours.", "Its runs, timed or not, include those on the perfect crystal, but not any shared ones behind its element's energy."]}}